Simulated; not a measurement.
{"formula": "MgSnN2", "space_group": "Pna2_1", "property": "point defect", "of": {"defect": "Co on Sn's site"}, "method": {"name": "r²SCAN supercell at one k-point, searched from several starting structures in PBEsol, relaxed in VASP, given its energies by single points in our DFT code, corrected for its size, and set against HSE06's band edges", "program": "VASP 6.6.1 for the supercells' structures, with our DFT code for their energies, our DFT code for the band edges and the permittivity, and pydefect 0.10.1 for the correction", "known_error": "Twenty-nine levels of Ti to Cu, nearly all in tetrahedral semiconductors, were 0.2 eV from measured ones on average, but both in gaps of over 3.5 eV were 0.8 too high; formation energies were 0.5 eV off for Schottky and Frenkel pairs, nearly all in halides, and a like calculation of neutral oxygen vacancies was 0.8 eV off. All those tests but the oxygen vacancies' had VASP's energies for the supercells, and not our DFT code's. The cells weren't relaxed again in our DFT code, which would usually change the energies only slightly. A capture's relaxation and emission peak are more sensitive to that."}, "notes": ["Charges from +3 to −3 were calculated, in a supercell of 64 atoms whose images lie 10.6 Å apart. There, at one mean-value k-point, away from Γ, VASP relaxed 35 defect structures with PBEsol, and then, with r²SCAN, the best at each charge that the defect held. A relaxation stops, often at its first step in the second functional, once it is predicted to gain under 4 meV more in the first or 8 meV in the second, and that gain is counted. One that runs out of steps may have up to 50 meV left. The size correction (after Kumagai and Oba) uses a static permittivity of 8.8 to 10.4 by axis.", "The remaining notes are on the crystal's structure and ground state.", "The gap in r²SCAN is typically 20 to 30% too narrow, by our tests."], "caution": "Some of these results are doubtful; see the notes after them.", "structure": {"cell": {"a": 5.913, "b": 6.878, "c": 5.477}, "sites": [["Mg", "4a", 0.0831, 0.1246, 0], ["Sn", "4a", 0.0834, 0.6257, 0.0029], ["N", "4a", 0.0788, 0.6221, 0.382], ["N", "4a", 0.0852, 0.1276, 0.3843]], "relaxed_in": "r²SCAN", "starting_structure": "a calculated one from the Materials Project"}, "values": {"host_band_gap_eV": 2.27, "stable_charges": [2, 1, 0, -1], "transition_levels": [{"charges": "+2/+1", "above_valence_band_eV": 0.17, "below_conduction_band_eV": 2.1}, {"charges": "+1/0", "above_valence_band_eV": 1.06, "below_conduction_band_eV": 1.21}, {"charges": "0/-1", "above_valence_band_eV": 1.84, "below_conduction_band_eV": 0.43}], "formation_energy_with_fermi_level_at_valence_band_top_eV": {"+3": 1.55, "+2": 1.14, "+1": 1.31, "0": 2.37, "-1": 4.21, "-2": 7.3}, "formation_energy_with_fermi_level_in_mid_gap_eV": 2.37, "growth_for_these_energies": {"chemical_potentials_from_elements_at_0_K_eV": {"Co": 0.0, "Sn": 0.0}, "in_equilibrium_with": ["elemental Co", "elemental Sn", "solid Mg₃N₂ from the Materials Project"]}, "unpaired_electrons": {"+2": 1, "+1": 0, "0": 5, "-1": 4}, "capture_of_a_carrier": {"charge_before": -1, "captures": "hole", "zero_phonon_line_eV": 1.84, "relaxation_energy_eV": 0.32, "mean_phonon_energy_meV": 71, "huang_rhys_factor": null, "classical_barrier_to_nonradiative_capture_eV": null, "emission_peak_if_radiative_eV": 1.52, "emission_width_at_300_K_eV": 0.38}}, "ground_state": {"method": "r²SCAN", "program": "our DFT code", "energy_above_hull_meV_per_atom": 0, "magnetic_order": "none"}, "notes_on_the_results": {"notes": ["Aligned by the mean electrostatic potential, HSE06's valence-band top lies 0.54 eV below r²SCAN's, and its conduction-band bottom 0.13 eV above r²SCAN's, whose gap is 1.59 eV with the supercell's settings. These values leave out spin–orbit coupling, which hardly changes the ground state's gap. Unless it is said below, a deep level stays put while those edges move, so its depth changes by that edge's shift.", "The formation energies and levels are from single points in our DFT code with r²SCAN, at the same k-point, on the structures that VASP relaxed: the perfect cell's and the defect's at charges of +3, +2, +1, 0, −1 and −2. The elements' energies are our DFT code's too, as the chemical potentials are. The structures, the spins, the orbitals that decide which states count and the relaxation that follows a capture are VASP's. So are r²SCAN's own gap and band edges above. Any other structure's energy is VASP's, plus the two codes' difference at the nearest of those charges.", "At a charge of −1, with four unpaired electrons and 78% of the atoms' spin on one Co, it has 4 N at 1.96 Å, where Sn had 4 N at 2.07 Å. At a charge of 0, with five unpaired electrons and 68% of the atoms' spin on one Co, it has 4 N at 1.91 to 1.94 Å, where Sn had 4 N at 2.07 Å. At a charge of +1, it has 4 N at 1.79 to 1.82 Å, where Sn had 4 N at 2.07 Å. At a charge of +2, with one unpaired electron and 59% of the atoms' spin on one Co, it has 4 N at 1.77 Å, where Sn had 4 N at 2.07 Å.", "By these energies the crystal can't form from N₂ at 1000 K and 1 bar (−1.03 eV for N), so the growth that needs the least of that gas is taken, whether or not it is the best.", "At a charge of −1 the defect can capture a hole from the valence-band top, which frees 1.84 eV. The atoms then move, by 0.8 amu^½ Å in mass-weighted distance, and give 0.32 eV to phonons, so the emission peaks at 1.52 eV. Of that relaxation, 0.16 eV is the correction for the cell's size, mostly for the ions' polarisation beyond it. The motion and its forces are only those within the cell. By the forces that set off that motion, the phonons' mean energy is 71 meV. That makes the band 0.35 eV wide at half its height in the cold, and 0.38 eV at 300 K. The classical barrier to capture and the Huang–Rhys factor are too sensitive to the small forces that were left on the initial structure to be given. Any error in HSE06's gap passes into these energies. Stiff modes rule the phonons' mean energy, so a Huang–Rhys factor made from it would be a lower bound. This isn't the light of a transition within Co's own d or f shells, which wasn't calculated. In our tests in GaN, this method's emission peaks were 0.15 to 0.9 eV too low.", "Where Co has a partly filled d or f shell, its levels are less sure, since r²SCAN misplaces such a shell. That near the valence-band top, and at so high a charge, (+2/+1) may not lie in the gap at all, given the error of the correction for the cell's size.", "At a charge of +3, where it isn't stable, the last carriers may be the band's own, which only so small a cell holds near the defect. The level (+2/+1) lies inside r²SCAN's own valence band, and would leave the gap if it moved with that edge to HSE06's. Only the nearest neighbours are listed, so longer bonds may be left out."]}, "run_times": {"this_property": ["Our DFT code, r²SCAN single point, 8 runs: from 24 s (64 atoms, 1 k-point, charged cell) to 62 s (64 atoms, 1 k-point, spin-polarised, charged cell) on 4 vCPUs, summing to 5.8 min.", "Our DFT code, HSE06 single point (16 atoms, 54 k-points): 64 s on 16 vCPUs (Intel Xeon).", "Our DFT code, r²SCAN single point with band energies (16 atoms, 108 k-points, bands at 4 k-points): 27 s on 4 vCPUs (Intel Xeon Platinum 8488C).", "Our DFT code, r²SCAN DFPT Γ-point phonons, permittivity and Born charges with their ground state (16 atoms, 72 k-points, 294-point k-mesh for the density and further k-points of its own for the field's response): 64 s on 16 vCPUs (AMD EPYC).", "pydefect, finite-size charge corrections, 41 runs: 2 to 3 s each on 4 vCPUs (AMD EPYC), summing to 92 s.", "Its runs, timed or not, include those on the perfect crystal, and any on an element, but not those behind its hull of competing phases."]}}